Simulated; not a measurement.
{"material": "amorphous Ti₅₃Al₄₇ oxide", "nominal_atomic_percent": {"Al": 17.0, "O": 63.83, "Ti": 19.17}, "how_its_cells_were_made": "The learned potential PET-MAD-S 1.6 cooled 6 melts of about 100 atoms (starting temperature 3100 to 3300 K) at 68 to 73 K/ps, with its pressure corrected to DFT's, to 45% of their starting temperature, and then to 300 K in a few ps. VASP, in r²SCAN+rVV10 without spin, then relaxed each glass's atoms and volume at 0 K. Springs kept the hot anions from pairing. So fast a quench leaves more disorder than a real glass has, and the composition may really crystallise or unmix.", "cell": "Number 4 of 6. One cell's values scatter about the glass's.", "atoms_in_the_cell": {"Al": 18, "O": 65, "Ti": 19}, "structure": {"method": "A learned potential's quench, last relaxed in r²SCAN+rVV10 by our DFT code.", "cubic_cell_side_angstrom": 10.363, "positions_angstrom": {"Al": [[9.17, 6.99, 6.08], [2.73, 0.26, 2.36], [5.26, 1.08, 5.43], [0.83, 4.09, 2.12], [4.46, 8.88, 7.29], [2.53, 0.81, 5.95], [0.72, 0.07, 7.99], [6.32, 5.69, 1.05], [8.39, 0.69, 2.79], [4.64, 6.94, 4.82], [0.76, 1.4, 0.82], [4.04, 7.54, 1.8], [3.58, 4.73, 3.11], [5.51, 0.44, 9.48], [7.91, 2.59, 5.21], [0.09, 5.22, 8.09], [8.94, 4.04, 0.32], [6.36, 8.13, 9.97]], "O": [[0.54, 7.48, 5.79], [5.33, 7.63, 6.42], [0.91, 8.92, 8.93], [10.36, 4.97, 6.26], [5.4, 6.89, 8.92], [3.04, 7.31, 0.32], [9.72, 7.96, 0.9], [2.51, 4.34, 1.79], [4.79, 3.56, 2.49], [6.22, 7.53, 4.16], [0.27, 1.21, 9.41], [3.8, 10.16, 9.63], [1.02, 7.98, 3.17], [9.94, 0.82, 2.09], [6.18, 9.83, 0.49], [5.77, 9.37, 8.38], [1.71, 6.04, 8.33], [10.25, 5.58, 2.09], [4.24, 5.23, 7.53], [4.78, 5.01, 0.28], [8.17, 2.78, 6.91], [2.44, 3.6, 6.98], [2.39, 2.14, 0.05], [9.37, 0.29, 7.49], [8.21, 2.88, 9.57], [6.76, 0.17, 6.06], [6.69, 4.67, 8.43], [8.03, 9.4, 3.21], [7.96, 4.04, 4.15], [8.23, 8.57, 6.13], [1.74, 1.82, 2.42], [5.2, 2.27, 9.8], [3.92, 6.44, 3.17], [9.64, 5.34, 9.7], [3.7, 2.07, 5.23], [7.43, 4.14, 1.23], [2.81, 4.52, 4.69], [5.57, 10.23, 3.99], [3.14, 8.04, 8.14], [1.7, 10.1, 0.96], [7.95, 8.55, 9.01], [6.97, 1.53, 2.18], [5.31, 5.26, 5.33], [5.33, 2.65, 7.01], [3.12, 7.77, 5.24], [1.42, 9.64, 6.46], [0.44, 3.51, 3.77], [10.33, 3.14, 0.93], [0.19, 3.41, 8.27], [7.62, 6.01, 6.29], [3.86, 9.21, 2.25], [7.54, 6.59, 0.08], [5.63, 7.39, 1.14], [4.19, 1.25, 1.81], [1.01, 1.93, 5.57], [6.38, 5.42, 2.84], [6.27, 2.38, 4.58], [8.84, 6.8, 4.18], [2.01, 0.06, 4.1], [4.09, 10.29, 6.31], [2.16, 1.18, 7.74], [8.95, 1.46, 4.31], [7.11, 1.01, 8.57], [2.97, 4.15, 9.45], [9.78, 6.95, 7.85]], "Ti": [[4.09, 3.77, 6.1], [5.95, 6.02, 7.32], [9.14, 2.04, 8.31], [1.38, 7.69, 7.52], [6.47, 2.93, 8.45], [6.59, 3.37, 2.84], [9.07, 7.21, 9.76], [3.85, 3.25, 0.58], [1.66, 8.6, 4.77], [1.87, 2.7, 8.71], [7.65, 9.79, 7.56], [7.03, 9.09, 4.68], [1.2, 3.85, 5.52], [2.53, 9.04, 10.05], [0.51, 1.59, 3.77], [3.67, 5.93, 9.21], [9.88, 7.22, 2.57], [5.49, 0.12, 2.13], [7.27, 5.79, 4.39]]}}, "density": {"method": "The volume that VASP's r²SCAN+rVV10 gave after the learned potential's quench.", "known_error": "It was 4% from the measured density (root mean square) in 45 oxide glasses and dense films.", "g_per_cm3": 3.63}, "thermal_conductivity": {"method": "Calculated by the harmonic theory of Allen and Feldman, in r²SCAN+rVV10 without spin, by our plane-wave PAW DFT code. That relaxed the cell's atoms again at its volume, to 0.003 eV/Å, and found its force constants by perturbation theory, at 500 eV and Γ. They were interpolated to 4×4×4 wavevectors, with the long-ranged forces of the Born charges. A mode's diffusivity sums its couplings to the others by the heat flux, and we gave that sum's delta function a Gaussian's standard deviation of 1.4 meV, which is four spacings of the lower half of the modes. The modes have Bose–Einstein statistics, and the structure is frozen at every temperature. Anharmonicity, the long free paths of sound waves, any electrons' heat and a film's interfaces are left out.", "known_error": "It usually reads low, and it failed its check on films. For about 55 bulk oxide glasses at room temperature, it gave a median 0.8 of the measured value, and 0.65 to 1.1 for eight in ten. About a quarter of those were measured as diffusivities, which we multiplied by our own heat capacities. For 19 oxide and nitride films the median was 0.8 too, but that range was 0.5 to 1.6, and it predicted the changes between one laboratory's films no better than assuming none. In–Zn and In–Ga–Zn oxides read 0.45 to 0.75, and no oxide of Hf or Zr could be checked. Other temperatures are nearly unchecked, and the cold values can be much lower still, as Si₃N₄'s was at 100 K.", "at_300_k_w_per_m_k": 1.33, "along_x_y_and_z_at_300_k_w_per_m_k": [1.28, 1.39, 1.33], "by_temperature_w_per_m_k": {"100 K": 0.538, "150 K": 0.829, "200 K": 1.05, "250 K": 1.21, "300 K": 1.33, "400 K": 1.48, "500 K": 1.57, "600 K": 1.62}}, "dielectric_response": {"method": "Perturbation theory in r²SCAN+rVV10 by our DFT code, on a shifted 2×2×2 mesh, with the ions' part from the harmonic modes at Γ. One soft mode can dominate that part in a cell.", "known_error": "These weren't themselves checked against measurements. In 356 oxide cells both constants were a median 2% above those of a method in VASP, whose static constant erred by about 25% against measured oxides. That one was 1.6 to 1.8 times too high for five of nine films with much La or Zr, and only 0.4 to 0.6 of the four highest measured constants, those of Nb₂O₅, SrTa₂O₆, LaLuO₃ and a bismuth borate.", "electronic_dielectric_constant": 4.26, "static_dielectric_constant": 16.5, "mean_born_charges_e": {"Al": 3.15, "O": -2.23, "Ti": 4.64}}, "run_times": ["r²SCAN+rVV10 relaxation, perturbation theory with a field and Allen–Feldman sums in our DFT code (102 atoms): 564 s on 16 vCPUs (AMD EPYC)."]}